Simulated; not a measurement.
{"formula": "Sr2MgAg3Zn4", "space_group": "P-4m2", "property": "electric field gradients and quadrupole couplings", "method": {"name": "r²SCAN", "program": "dft", "known_error": "In our tests on 74 crystals, 83 quadrupole couplings of various elements lay typically 10% from the measured ones, and within 25% four times in five, though small ones can be far off."}, "notes": ["The gradients are for atoms at rest. Vzz is the tensor's principal value of largest size. A coupling is the size of eQVzz/h, for the isotope's tabulated quadrupole moment Q (Stone, IAEA, INDC(NDS)-0833, 2021). A site's number counts its element's sites in the structure's order."], "caution": "Some of these results are doubtful; see the notes after them.", "values": {"sites": {"Sr": {"Vzz_1e21_V_per_m2": 2.22, "asymmetry": 0.45, "isotope": "87Sr", "quadrupole_coupling_size_MHz": 16.4, "highest_NQR_line_MHz": 2.68}, "Mg": {"Vzz_1e21_V_per_m2": -0.6, "asymmetry": 0.0, "isotope": "25Mg", "quadrupole_coupling_size_MHz": 2.88, "highest_NQR_line_MHz": 0.865}, "Ag1": {"Vzz_1e21_V_per_m2": -1.82, "asymmetry": 0.0}, "Ag2": {"Vzz_1e21_V_per_m2": -4.28, "asymmetry": 0.1}, "Zn1": {"Vzz_1e21_V_per_m2": -0.96, "asymmetry": 0.0, "Vzz_axis": "along c", "isotope": "67Zn", "quadrupole_coupling_size_MHz": 2.85, "highest_NQR_line_MHz": 0.854}, "Zn2": {"Vzz_1e21_V_per_m2": -0.49, "asymmetry": 0.0, "Vzz_axis": "along c", "isotope": "67Zn", "quadrupole_coupling_size_MHz": 1.45, "highest_NQR_line_MHz": 0.435}, "Zn3": {"Vzz_1e21_V_per_m2": -2.75, "asymmetry": 0.11, "Vzz_axis": "along c (towards a neighbouring Ag)", "isotope": "67Zn", "quadrupole_coupling_size_MHz": 8.11, "highest_NQR_line_MHz": 2.43}}}, "structure": {"cell": {"a": 4.342, "c": 11.691}, "sites": [["Sr", "2g", 0, 0.5, 0.2585], ["Mg", "1a", 0, 0, 0], ["Ag", "1b", 0.5, 0.5, 0], ["Ag", "2g", 0, 0.5, 0.63], ["Zn", "1c", 0.5, 0.5, 0.5], ["Zn", "1d", 0, 0, 0.5], ["Zn", "2g", 0, 0.5, 0.856]], "relaxed_in": "r²SCAN", "starting_structure": "a calculated one from the Alexandria database"}, "ground_state": {"method": "r²SCAN", "program": "dft", "energy_above_hull_meV_per_atom": 65, "magnetic_order": "none"}, "notes_on_the_results": {"notes": ["At Zn1, a coarser mesh of k-points changes the gradient by 11%.", "At Zn2, a coarser mesh of k-points changes the gradient by 9%.", "At Sr, Mg, Ag1 and Ag2, a coarser mesh of k-points may change the gradient by up to a quarter, or by 0.04 × 10²¹ V/m² where it is small."]}, "run_times": {"this_property": ["r²SCAN single point with electric field gradients, 2 runs (10 atoms): 16 s (864 k-points) and 28 s (1,800 k-points) on 16 vCPUs (AMD EPYC)."]}}